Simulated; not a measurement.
{"film": "amorphous MgAl₂O₄", "guest": "W", "method": "Plane-wave PAW DFT in our DFT code, at Γ, in fixed periodic cells with one added atom of the guest. Many starts were proposed by a learned potential, and r²SCAN found every structure here, with a cutoff of 330 eV, coarse grids and a held total spin. Energies are single points at those structures, with a free spin and the program's search for lower electronic states, in r²SCAN, r²SCAN+rVV10 and PBEsol at 570 eV, and in HSE06 and DD-PBE0 at 510 eV. (The cutoffs are smooth, and the program's warnings quote their upper ends, 10% higher.) Another method may prefer another site, spin or path than r²SCAN's. DD-PBE0 is PBE0 with 1/ε∞ of exact exchange, here 0.36. A full shell with a wide gap was tested for a magnetic state only in r²SCAN. There is no spin–orbit coupling, and no thermal or zero-point term. A cell's highest filled and lowest empty Kohn–Sham levels are given where they lie at the guest, shifted for its images, which can put them outside the gap.", "cells": "The film is modelled by 6 periodic cells, with no surface, which were chosen from 8 for a low energy and a wide gap. First the learned potential PET-MAD-S 1.6 quenched them from the melt at a median rate of about 60 K/ps, with springs to keep hot anions from pairing. r²SCAN, in an earlier build of our DFT code, then aged each by keeping whichever of over 100 local disturbances lowered it, and r²SCAN+rVV10 relaxed it to zero stress. This record uses 2 of them.", "check_against_measurements": "We found no measured energy of solution or charge level to check these against. Ten ions' bonds in silica, two silicate glasses and As₂Se₃ were a mean of 3.7% from those in X-ray absorption, and mostly too long, which missed our mark of 3%. The measured ions have compensating charges nearby, which these lack, and six are in a glass of another composition.", "known_errors": "Cells scatter by a median 0.14 eV, and in 10 trials another seed's first search moved the stablest energy by a mean of 0.15 eV (each about 6% of a typical one), and at worst by 0.65 eV. In cells four times as large, 9 energies at charge +1 moved by a mean of 0.02 eV (about 1%), 16 at +2 by 0.10 eV (2%), and 10 at higher charges by 0.25 eV (5%), and at worst by 0.53 eV. About a tenth of charged sites have a potential that is centred away from the guest, and can be further off. VASP's r²SCAN, at the same structures, differed from 21 energies of solution by a mean of 0.04 eV (1.5%). A search twice as hard found a site over 0.1 eV lower for 16 of 81 charges, and ended that much higher for 3. Real films have rarer and deeper sites, and other defects, than a few small cells do, and their density may differ.", "film_alone": {"atoms_in_a_cell": {"Al": 30, "Mg": 15, "O": 60}, "density_g_per_cm3": 3.11, "r²SCAN_permittivity_at_Γ_as_a_median_of_three_cells": {"static": 8.49, "optical": 2.79}, "gap_at_Γ_eV": {"r²SCAN": 4.29, "r²SCAN+rVV10": 4.22, "PBEsol": 3.54, "HSE06": 5.33, "DD-PBE0": 7.17}}, "definitions": "An energy of solution is that of moving one atom from its own crystal (bcc W, relaxed in each semilocal method on a dense mesh), or from the vacuum, to the lowest site found in a cell. Any electrons go to or from the middle of that method's gap. A real contact sets another Fermi level, and each eV higher adds the charge × 1 eV, so a negative energy needn't mean that the metal dissolves. A charge is the whole cell's, and needn't be the guest's oxidation state. Its images are corrected by Kumagai and Oba's scheme. Charges from 0 to +4 were tried. A learned potential relaxed over 100 starts in a cell, in its voids and its bonds, and at each charge r²SCAN relaxed the lowest few and some others. In cell 1 r²SCAN also started from low sites found there for Ir, Co and Cu. In cell 2 r²SCAN also started from low sites found there for Mo, Mn and Co. The guest replaces no atom, so a slow reaction with the film could end lower. A charge has values only if r²SCAN leaves no loose electron, hole or spin in the film in at least half of the cells, though the film's own bonds may take up or give a pair of electrons. A level under 0 or over the gap lies in a band. Two of the film's atoms count as bonded up to 0.33 Å over their covalent radii's sum, unless both are Si, Ge, B or P and they share two or more N, O or C neighbours. A bond is listed as broken or made only if their distance also changes by over 0.5 Å, and a metal's contacts with metals, Si or Ge aren't listed.", "stablest_charge_at_mid-gap": {"r²SCAN": "+4", "r²SCAN+rVV10": "+4", "PBEsol": "+4", "HSE06": "+4", "DD-PBE0": "+4"}, "its_mean_energy_of_solution_eV": {"from_its_crystal": {"r²SCAN": 3.84, "r²SCAN+rVV10": 3.59, "PBEsol": 3.27}, "from_the_free_atom": {"r²SCAN": -4.08, "r²SCAN+rVV10": -4.76, "PBEsol": -5.88, "HSE06": -5.03, "DD-PBE0": -5.64}}, "references'_moments_μB": {"the_free_atom": 6.0}, "mean_charge_levels_over_the_valence_edge_eV": {"r²SCAN": {"+4/+3": 2.15, "+3/+2": 2.41, "+2/+1": 3.0, "+1/0": 3.3}, "r²SCAN+rVV10": {"+4/+3": 2.18, "+3/+2": 2.38, "+2/+1": 2.99, "+1/0": 3.29}, "PBEsol": {"+4/+2": 2.06, "+2/+1": 2.76, "+1/0": 2.82}, "HSE06": {"+4/+3": 2.94, "+3/+2": 3.3, "+2/+1": 3.81, "+1/0": 4.16}, "DD-PBE0": {"+4/+3": 3.92, "+3/+2": 4.52, "+2/+1": 4.91, "+1/0": 5.35}}, "methods_agree_on": {"the_stablest_charge": true, "the_sign_from_its_crystal": true, "the_sign_from_the_free_atom": true}, "by_charge": {"0": {"mean_from_its_crystal_eV": {"r²SCAN": 6.11, "r²SCAN+rVV10": 6.0, "PBEsol": 5.89}, "mean_from_the_free_atom_eV": {"r²SCAN": -1.81, "r²SCAN+rVV10": -2.35, "PBEsol": -3.26, "HSE06": -1.47, "DD-PBE0": -1.28}, "r²SCAN_lowest_sites": {"cell 1": {"from_its_crystal_eV": 6.21, "film's_bonds_changed": {"broken": {"Al–O": 4, "Mg–O": 7}, "made": {"Al–O": 6, "Mg–O": 10}}, "neighbours_Å": "O 2.04, O 2.10, O 2.13, O 2.40, Al 2.60, O 2.81", "guest's_Bader_charge_e": 0.02, "cell's_moment_μB": 2.0, "guest's_Hirshfeld_moment_μB": 1.5, "highest_filled_level": {"over_the_film's_valence_edge_eV": 2.92, "share_on_the_guest": 0.44}, "atoms_within_3.6_Å_of_the_guest_xyz": "O 1.73 -0.86 0.66; O -1.51 1.43 0.28; O -1.36 -0.55 -1.54; O -0.32 0.37 2.36; Al 1.07 1.40 -1.92; Al 2.10 -1.11 -1.32; Al -0.29 2.72 0.19; O -0.40 -2.78 0.20; Mg -2.19 -1.85 -0.27; Al -1.98 0.87 1.95; Al 1.27 -2.63 0.87; O -2.88 -0.63 1.27; Al -0.53 -0.83 -3.07; O -0.22 2.78 -1.64; Mg 3.08 0.73 0.72; O 2.83 0.73 -1.42; O 0.05 0.91 -3.43; O 0.80 3.10 1.54; Mg 1.02 1.70 2.95; O 1.96 -2.90 -0.79"}, "cell 2": {"from_its_crystal_eV": 6.01, "film's_bonds_changed": {"broken": {"Mg–O": 1}, "made": {"Mg–O": 2}}, "neighbours_Å": "O 2.05, O 2.08, O 2.14, O 2.33, Al 2.51", "guest's_Bader_charge_e": 0.03, "cell's_moment_μB": 2.0, "guest's_Hirshfeld_moment_μB": 1.53, "highest_filled_level": {"over_the_film's_valence_edge_eV": 3.06, "share_on_the_guest": 0.54}, "atoms_within_3.6_Å_of_the_guest_xyz": "O -1.60 0.61 1.12; O -0.96 0.38 -1.81; O 1.11 -1.01 -1.52; O 0.90 0.88 1.96; Al 0.81 -2.37 -0.10; Al -0.52 1.92 1.73; Al -0.69 -1.45 -2.23; Mg 2.34 0.61 -1.53; Al 0.71 -0.73 2.72; Mg -2.87 0.35 -1.39; Al -0.17 1.50 -2.93; O -0.44 -3.04 -1.37; O -0.58 3.25 0.68; O -1.01 -1.43 2.88; O -2.58 -2.24 0.60; Mg 2.89 1.15 1.68; O 3.53 0.14 0.15; Al -2.19 0.07 2.80; Al -1.39 -2.77 1.75"}}}, "+1": {"mean_from_its_crystal_eV": {"r²SCAN": 4.96, "r²SCAN+rVV10": 4.82, "PBEsol": 4.84}, "mean_from_the_free_atom_eV": {"r²SCAN": -2.97, "r²SCAN+rVV10": -3.53, "PBEsol": -4.31, "HSE06": -2.97, "DD-PBE0": -3.04}, "r²SCAN_lowest_sites": {"cell 1": {"from_its_crystal_eV": 5.02, "charge_correction_in_that_eV": 0.2, "film's_bonds_changed": {"broken": {"Al–O": 4, "Mg–O": 6}, "made": {"Al–O": 6, "Mg–O": 10}}, "neighbours_Å": "O 2.04, O 2.08, O 2.08, O 2.33, Al 2.72, O 2.77", "guest's_Bader_charge_e": 0.69, "cell's_moment_μB": 3.0, "guest's_Hirshfeld_moment_μB": 2.11, "highest_filled_level": {"over_the_film's_valence_edge_eV": 2.42, "share_on_the_guest": 0.61}, "lowest_empty_level": {"over_the_film's_valence_edge_eV": 3.78, "share_on_the_guest": 0.49}, "atoms_within_3.6_Å_of_the_guest_xyz": "O 1.79 -0.83 0.53; O -1.45 1.47 0.24; O -1.27 -0.53 -1.55; O -0.26 0.39 2.28; Al 1.13 1.46 -2.00; O -0.31 -2.74 0.15; Mg -2.15 -1.81 -0.28; Al -0.33 2.83 0.20; Al 2.27 -1.14 -1.34; Al -1.94 0.90 1.92; Al 1.37 -2.61 0.86; O -2.85 -0.58 1.24; O -0.02 2.82 -1.54; O 2.80 0.68 -1.50; Al -0.50 -0.84 -3.12; Mg 3.15 0.73 0.70; O 0.90 3.04 1.44; O 1.21 -1.46 -2.96; O 0.07 0.93 -3.44; Mg 1.09 1.71 2.94"}, "cell 2": {"from_its_crystal_eV": 4.89, "charge_correction_in_that_eV": 0.23, "film's_bonds_changed": {"broken": {"Mg–O": 1}, "made": {"Mg–O": 2}}, "neighbours_Å": "O 2.05, O 2.08, O 2.11, O 2.19, Al 2.58", "guest's_Bader_charge_e": 0.64, "cell's_moment_μB": 3.0, "guest's_Hirshfeld_moment_μB": 2.21, "highest_filled_level": {"over_the_film's_valence_edge_eV": 1.77, "share_on_the_guest": 0.66}, "lowest_empty_level": {"over_the_film's_valence_edge_eV": 3.5, "share_on_the_guest": 0.56}, "atoms_within_3.6_Å_of_the_guest_xyz": "O -1.61 0.60 1.11; O -1.00 0.33 -1.79; O 1.04 -1.04 -1.51; O 0.85 0.78 1.86; Al 0.79 -2.45 -0.18; Al -0.57 1.92 1.76; Al -0.75 -1.48 -2.30; Mg 2.32 0.57 -1.58; Al 0.70 -0.72 2.85; Al -0.23 1.47 -2.93; O -0.58 3.17 0.63; Mg -2.94 0.33 -1.44; O -0.98 -1.44 2.84; O -0.50 -3.03 -1.39; O -2.56 -2.23 0.55; O 3.48 0.09 0.11; Mg 2.89 1.11 1.65; O 2.26 2.47 -1.11; Al -2.21 0.03 2.78; Al -1.41 -2.79 1.73"}}}, "+2": {"mean_from_its_crystal_eV": {"r²SCAN": 4.1, "r²SCAN+rVV10": 3.94, "PBEsol": 3.85}, "mean_from_the_free_atom_eV": {"r²SCAN": -3.82, "r²SCAN+rVV10": -4.41, "PBEsol": -5.3, "HSE06": -4.12, "DD-PBE0": -4.37}, "r²SCAN_lowest_sites": {"cell 1": {"from_its_crystal_eV": 4.34, "charge_correction_in_that_eV": 0.8, "film's_bonds_changed": {"broken": {"Al–O": 5, "Mg–O": 7}, "made": {"Al–O": 6, "Mg–O": 9}}, "neighbours_Å": "O 1.99, O 2.01, O 2.05, O 2.27, O 2.35, Al 2.90", "guest's_Bader_charge_e": 1.24, "cell's_moment_μB": 2.0, "guest's_Hirshfeld_moment_μB": 1.44, "highest_filled_level": {"over_the_film's_valence_edge_eV": 1.53, "share_on_the_guest": 0.65}, "lowest_empty_level": {"over_the_film's_valence_edge_eV": 3.25, "share_on_the_guest": 0.46}, "atoms_within_3.6_Å_of_the_guest_xyz": "O -1.13 1.62 0.22; O -1.16 -0.43 -1.58; O 1.90 -0.61 0.48; O -0.07 0.53 2.21; O -0.14 -2.34 0.15; Mg -2.14 -1.67 -0.31; Al -1.75 1.11 1.89; Al 1.28 1.60 -2.06; Al 2.40 -0.95 -1.35; O -2.66 -0.35 1.17; Al 1.59 -2.39 0.86; Al -0.13 3.07 0.20; Al -0.36 -0.70 -3.16; O 0.24 2.97 -1.51; O 2.89 0.88 -1.52; Mg 3.29 0.93 0.67; O 1.37 -1.27 -2.98"}, "cell 2": {"from_its_crystal_eV": 3.86, "charge_correction_in_that_eV": 0.64, "film's_bonds_changed": {"broken": {"Al–O": 3, "Mg–O": 5}, "made": {"Al–O": 2, "Mg–O": 7}}, "neighbours_Å": "O 1.96, O 2.10, O 2.14, O 2.18, O 2.18, Mg 2.78", "guest's_Bader_charge_e": 1.27, "cell's_moment_μB": 2.0, "guest's_Hirshfeld_moment_μB": 1.55, "highest_filled_level": {"over_the_film's_valence_edge_eV": 2.38, "share_on_the_guest": 0.64}, "atoms_within_3.6_Å_of_the_guest_xyz": "O 1.52 0.94 0.81; O -0.79 -0.07 -1.95; O -0.96 1.48 1.22; O -2.01 -0.70 0.45; O 1.77 -1.12 -0.60; Mg -0.80 -1.95 1.81; Mg 0.58 2.71 0.68; Al -2.62 1.06 0.48; Al -1.09 1.67 -2.08; Mg 1.23 -0.01 2.69; O 0.25 2.65 -1.33; Al 1.72 -2.25 0.92; Al 3.05 0.17 0.32; O 0.22 -3.23 0.50; O -0.77 -0.38 3.18; O -2.46 2.10 -0.99; Al 2.00 -1.82 -2.21; O 1.10 -2.23 2.60"}}}, "+3": {"mean_from_its_crystal_eV": {"r²SCAN+rVV10": 3.66, "PBEsol": 3.76}, "mean_from_the_free_atom_eV": {"r²SCAN": -4.08, "r²SCAN+rVV10": -4.69, "PBEsol": -5.38, "HSE06": -4.76, "DD-PBE0": -5.3}, "r²SCAN_lowest_sites": {"cell 1": {"charge_correction_in_that_eV": 1.7, "film's_bonds_changed": {"broken": {"Al–O": 4, "Mg–O": 7}, "made": {"Al–O": 5, "Mg–O": 9}}, "neighbours_Å": "O 2.00, O 2.03, O 2.06, O 2.21, O 2.25, O 2.73", "guest's_Bader_charge_e": 1.84, "cell's_moment_μB": 3.0, "guest's_Hirshfeld_moment_μB": 2.17, "highest_filled_level": {"over_the_film's_valence_edge_eV": 1.07, "share_on_the_guest": 0.62}, "atoms_within_3.6_Å_of_the_guest_xyz": "O -1.01 1.72 0.09; O 1.93 -0.51 0.36; O -1.03 -0.30 -1.75; O -0.06 0.63 2.11; O -0.04 -2.25 -0.04; Mg -2.09 -1.55 -0.57; O -2.54 -0.25 0.96; Al -1.72 1.25 1.74; Al 1.73 -2.31 0.69; Al 2.51 -0.79 -1.52; O 2.58 1.03 -1.51; Al -0.03 3.17 0.02; Al -0.28 -0.58 -3.34; Al 1.41 1.90 -2.46; O 0.35 3.07 -1.69; Mg 3.34 1.07 0.51"}, "cell 2": {"from_its_crystal_eV": 3.29, "charge_correction_in_that_eV": 1.54, "film's_bonds_changed": {"broken": {"Al–O": 3, "Mg–O": 5}, "made": {"Al–O": 2, "Mg–O": 7}}, "neighbours_Å": "O 2.00, O 2.05, O 2.11, O 2.12, O 2.13", "guest's_Bader_charge_e": 1.83, "cell's_moment_μB": 3.0, "guest's_Hirshfeld_moment_μB": 2.18, "highest_filled_level": {"over_the_film's_valence_edge_eV": 1.46, "share_on_the_guest": 0.62}, "atoms_within_3.6_Å_of_the_guest_xyz": "O 1.54 0.84 0.96; O -0.73 0.00 -1.91; O -1.94 -0.70 0.46; O 1.74 -1.09 -0.53; O -0.93 1.47 1.23; Al -2.59 1.08 0.51; Mg 0.66 2.68 0.79; O 0.32 2.58 -1.25; Mg -0.73 -2.01 1.94; Al -1.06 1.73 -2.07; Mg 1.23 0.13 2.85; Al 1.94 -2.29 0.92; Al 3.11 0.17 0.39; O 0.32 -3.08 0.55; O -0.75 -0.38 3.19; O -2.42 2.11 -0.96; O 1.26 -1.93 2.52; Al 2.02 -1.81 -2.14; Mg -1.12 -1.63 -2.96; O 0.51 -2.68 -2.34"}}}, "+4": {"mean_from_its_crystal_eV": {"r²SCAN+rVV10": 3.59, "PBEsol": 3.27}, "mean_from_the_free_atom_eV": {"r²SCAN": -4.08, "r²SCAN+rVV10": -4.76, "PBEsol": -5.88, "HSE06": -5.03, "DD-PBE0": -5.64}, "r²SCAN_lowest_sites": {"cell 1": {"from_its_crystal_eV": 4.02, "charge_correction_in_that_eV": 2.83, "film's_bonds_changed": {"broken": {"Al–O": 1, "Mg–O": 6}, "made": {"Al–O": 1, "Mg–O": 8}}, "neighbours_Å": "O 2.01, O 2.02, O 2.06, O 2.15, O 2.16, O 2.21, O 2.31", "guest's_Bader_charge_e": 2.4, "cell's_moment_μB": 2.0, "guest's_Hirshfeld_moment_μB": 1.52, "highest_filled_level": {"over_the_film's_valence_edge_eV": 0.8, "share_on_the_guest": 0.62}, "atoms_within_3.6_Å_of_the_guest_xyz": "O 0.57 -0.28 -1.91; O 0.80 0.12 1.85; O -1.19 -1.17 1.22; O 1.32 -1.69 0.12; O -1.25 1.76 0.12; O -1.78 -0.59 -1.17; O 1.77 1.47 -0.23; Al 0.36 -1.68 2.26; Al 0.01 1.57 2.48; Al -2.51 1.15 -1.11; Mg 1.03 -2.25 -1.80; Al -0.90 -0.10 -2.95; Mg 2.19 0.83 -2.06; Al -2.97 -1.22 0.27; O -1.48 1.55 -2.56; O 0.63 3.02 1.66; O -1.74 1.17 2.81; O -3.44 0.55 0.40; Al 3.19 1.21 0.93; Al 2.80 -1.92 1.02; Al 1.45 3.24 0.11"}, "cell 2": {"from_its_crystal_eV": 3.67, "charge_correction_in_that_eV": 2.57, "film's_bonds_changed": {"broken": {"Al–O": 2, "Mg–O": 12}, "made": {"Al–O": 5, "Mg–O": 11}}, "neighbours_Å": "O 2.00, O 2.01, O 2.04, O 2.04, O 2.05, O 2.07", "guest's_Bader_charge_e": 2.34, "cell's_moment_μB": 2.0, "guest's_Hirshfeld_moment_μB": 1.39, "highest_filled_level": {"over_the_film's_valence_edge_eV": 0.6, "share_on_the_guest": 0.61}, "lowest_empty_level": {"over_the_film's_valence_edge_eV": 1.69, "share_on_the_guest": 0.58}, "atoms_within_3.6_Å_of_the_guest_xyz": "O -0.01 1.21 1.59; O 0.83 -1.82 0.11; O 1.93 0.36 -0.57; O -1.45 -0.85 1.17; O -0.08 1.81 -0.96; O -0.44 -0.45 -1.97; Mg -2.23 1.69 -0.91; Al -2.66 -1.25 -0.05; Al 2.24 -1.63 -1.05; Al -0.13 1.16 -2.78; Al 1.83 2.22 -1.15; Al 1.33 0.79 2.70; Al -0.87 -1.35 2.78; Al -1.56 2.06 2.13; O -2.07 -2.50 -1.06; O -3.30 -0.03 -1.16; Al -1.33 -1.94 -2.62; Al 3.47 0.49 0.40; Al 0.46 -3.35 1.04; O 0.54 -0.54 3.45"}}}}, "doubts": ["The cells are too small for a higher charge, which may be stabler."], "run_times": ["the guest's starting places, by geometry alone, 2 runs: 5 to 8 s each on 4 vCPUs (AMD EPYC 9755).", "relaxations with a learned potential, and not DFT, 20 runs (106 atoms): 6 to 24 s each on one shared H100.", "relaxations at each charge, in r²SCAN at the searches' cutoff, in our DFT code, 2 runs (106 atoms): 266 to 307 s each on one H100.", "relaxations at each charge, in r²SCAN at the searches' cutoff, in our DFT code, 12 runs (106 atoms): 297 to 1,734 s each on 4 vCPUs (AMD EPYC, AMD EPYC 9755).", "single points in r²SCAN, then r²SCAN+rVV10, then PBEsol, with the search for lower states, in our DFT code, 12 runs (105 to 106 atoms): 49 to 412 s each on 8 vCPUs (AMD EPYC, AMD EPYC 9755).", "single points in HSE06, then DD-PBE0, with the search for lower states, in our DFT code, 2 runs (105 atoms): 14 to 19 s each on one H200.", "relaxations of the film with the guest taken out, in r²SCAN at the searches' cutoff, in our DFT code, 4 runs (105 atoms): 238 to 437 s each on 4 vCPUs (AMD EPYC 9755).", "single points in r²SCAN, with the search for lower states, in our DFT code, 4 runs (105 atoms): 69 to 196 s each on 8 vCPUs (AMD EPYC 9755).", "single points in HSE06, then DD-PBE0, with the search for lower states, in our DFT code, 10 runs (106 atoms): 32 to 41 s each on one H100.", "the free atom in r²SCAN, in our DFT code (1 atoms): 44 s on 8 vCPUs (AMD EPYC).", "the free atom in r²SCAN+rVV10, in our DFT code (1 atoms): 45 s on 8 vCPUs (AMD EPYC).", "the free atom in PBEsol, in our DFT code (1 atoms): 18 s on 8 vCPUs (AMD EPYC).", "the free atom in HSE06, in our DFT code (1 atoms): 46 s on 8 vCPUs (AMD EPYC).", "the free atom in DD-PBE0, in our DFT code (1 atoms): 120 s on 8 vCPUs (Intel Xeon).", "the guest's own crystal, relaxed in r²SCAN, in our DFT code (1 atoms): 10 s on 8 vCPUs (AMD EPYC).", "the guest's own crystal, relaxed in r²SCAN+rVV10, in our DFT code (1 atoms): 9 s on 8 vCPUs (AMD EPYC).", "the guest's own crystal, relaxed in PBEsol, in our DFT code (1 atoms): 8 s on 8 vCPUs (AMD EPYC)."]}